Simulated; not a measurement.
{"formula": "Zn2GaSiAs4", "space_group": "I-42m", "property": "orbital make-up of the electronic states", "method": {"name": "r²SCAN, with Löwdin's projections of the states", "program": "our DFT code", "known_error": "In our tests on 61 crystals, our DFT code and VASP agreed within 0.05 eV on a centre and 1 point on a share nine times in ten, but another choice of orbitals often changes a share by 10 to 60% of itself, and typically moves a centre by 0.1 eV, or by 0.3 for an early metal's d and 0.7 for a metal's p."}, "notes": ["Our DFT code projects the states on free atoms' orbitals, made orthogonal by Löwdin's method, and our own script averages over energy, so counts and shares are approximate.", "A shell's centre is the mean energy of the middle 80% of its filled states, over all its element's atoms, and its marks are the means around their 10% and 90% points. Its count includes its share of the bonds, so a formally empty shell has one too.", "In our tests against measurement (in arXiv:1505.05245 and arXiv:2007.11150), r²SCAN put the d states of Zn and Cd 1.6 to 3.2 eV too high.", "Energies are from the Fermi level, and states are counted down to −17 eV. A shell may have gaps between its marks, so its centre is a mean and needn't be a level. Weight in a distant band can pull a mark far out, and the centre too.", "Densities of states are of both spins, and are converged to about 5%, except beside narrow peaks and in dips. Those at the Fermi level are averaged over about 0.1 eV, so beside a steep edge they take in its tail.", "The rest of the states lies in shells that aren't named, such as most elements' outer s, or in no orbital, as between the atoms. Most metals' empty p shells aren't projected on, so their neighbours' counts and shares take in part of that weight."], "structure": {"cell": {"a": 5.486, "c": 11.639}, "sites": [["Zn", "4d", 0, 0.5, 0.25], ["Ga", "2a", 0, 0, 0], ["Si", "2b", 0, 0, 0.5], ["As", "8i", 0.243, 0.243, 0.3772]], "relaxed_in": "r²SCAN", "starting_structure": "a calculated one from the Alexandria database"}, "values": {"filled_shells": {"Zn 3d": {"electrons_per_atom": 10.0, "centre_eV": -6.84, "lower_mark_eV": -7.1, "upper_mark_eV": -6.5}, "Ga 4s": {"electrons_per_atom": 1.1, "centre_eV": -7.05, "lower_mark_eV": -11.9, "upper_mark_eV": -3.9}, "Ga 4p": {"electrons_per_atom": 1.9, "centre_eV": null, "lower_mark_eV": null, "upper_mark_eV": -1.3}, "Si 3p": {"electrons_per_atom": 2.4, "centre_eV": null, "lower_mark_eV": null, "upper_mark_eV": -1.9}, "As 4s": {"electrons_per_atom": 1.6, "centre_eV": -10.74, "lower_mark_eV": -12.4, "upper_mark_eV": -4.9}, "As 4p": {"electrons_per_atom": 4.0, "centre_eV": -2.71, "lower_mark_eV": -6.3, "upper_mark_eV": -0.6}}, "states_at_the_fermi_level_per_eV_per_atom": 0.36, "mean_states_per_eV_per_atom_in_ranges_from_the_fermi_level": {"−1.5 to 0 eV": 0.45, "−0.3 to 0 eV": 0.38, "0 to 0.3 eV": 0.32, "0 to 1.5 eV": 0.083}, "shares_at_the_fermi_level_percent": {"As 4p": 88, "Zn 3d": 3, "Ga 4p": 1, "Si 3p": 1, "As 4s": 1, "the rest": 6}, "states_at_the_fermi_level_per_eV_per_atom_of_its_element": {"Zn 3d": 0.041, "Ga 4s": 0.004, "Ga 4p": 0.041, "Si 3p": 0.038, "As 4s": 0.006, "As 4p": 0.63}}, "ground_state": {"method": "r²SCAN", "program": "our DFT code", "energy_above_hull_meV_per_atom": 50, "magnetic_order": "none"}, "notes_on_the_results": {"notes": ["Part of Ga 4p lies far down, among the s bands, which pull its lower mark down to −11.5 eV, and can pull its centre too, which comes out at −4.76 eV, so neither is given as a value.", "Part of Si 3p lies far down, among the s bands, which pull its lower mark down to −11.1 eV, and can pull its centre too, which comes out at −4.84 eV, so neither is given as a value.", "Within 1.5 eV of the Fermi level the density of states, per eV and atom and averaged over about 0.1 eV, is highest (0.64) at the lower end of that range. Unaveraged, it is under 0.002, as in a gap or a very light band, from about +0.69 to +1.69 eV."]}, "run_times": {"this_property": ["Our DFT code, r²SCAN single point with density of states (8 atoms, 7×7×7 k-mesh, 13×13×13 k-mesh for the density of states): 22 s on 16 vCPUs (AMD EPYC)."]}}